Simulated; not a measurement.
{"formula": "CdCr2O4", "space_group": "Fd-3m", "property": "the electronic and static permittivities, Born charges and optical vibrations at Γ", "method": {"name": "the dielectric response, starting from the crystal as relaxed in B3LYP", "program": "our DFT code", "as_run": ["Our DFT code calculated the response to a field and the vibrations at Γ by perturbation theory in B3LYP, for the relaxed crystal, in its magnetic order and averaged over that order's domains. The force constants come from a coarser k-mesh than usual, on which soft polar vibrations come out too soft."], "in_general": "Perturbation theory gives the electronic permittivity and, except in most magnets, the Born charges. Where it can't take the ground state's functional, another stands in. Harmonic vibrations give the ions' part. Against measurements, r²SCAN's electronic permittivity was typically 5% off (HSE06's 2%), at worst 31% high or 66% low, and the top frequency 3%. Across 120 crystals, r²SCAN's static permittivity was typically 4% off below 20, and 21% above. Our DFT code gives the electrons' response and force constants. A repeat uses VASP. Our own scripts take slopes where runs give only forces or Berry phases, impose symmetry and sum rules, find the modes, and apply Gonze and Lee's formulas."}, "notes": ["Our DFT code calculated the response to a field and the vibrations at Γ by perturbation theory in B3LYP, for the relaxed crystal, in its magnetic order and averaged over that order's domains. The force constants come from a coarser k-mesh than usual, on which soft polar vibrations come out too soft."], "caution": "Some of these results are doubtful; see the notes after them.", "values": {"electronic_permittivity": null, "static_permittivity": null, "refractive_index": null, "birefringence": null, "lowest_optical_vibration_at_Γ_in_cm⁻¹": null, "highest_vibration_at_Γ_without_the_longitudinal_shift_in_cm⁻¹": null, "highest_vibration_at_Γ_with_the_longitudinal_shift_in_cm⁻¹": null}, "structure": {"origin_choice": 2, "cell": {"a": 8.679}, "sites": [["Cd", "8a", 0.125, 0.125, 0.125], ["Cr", "16d", 0.5, 0.5, 0.5], ["O", "32e", 0.2687, 0.2687, 0.2687]], "relaxed_in": "B3LYP", "starting_structure": "a measured one from the Crystallography Open Database"}, "notes_on_the_results": {"notes": ["This tool's values are printed only as calculated, and are too unsure to count as results. The response to a field didn't converge with the k-points of our usual mesh, and a run on a finer one gave no result.", "Electronic permittivity ε∞, with the ions held: 4.57. Well below the gap and above the vibrations, the mean gives a refractive index of 2.138.", "Born charges in e, as means over directions: Cd +2.40, Cr +3.14 (principal values +2.42, +2.42 and +4.59), O −2.17.", "Static permittivity, with the ions free and the cell held: 10.4. Of the 5.81 that the ions add to the mean, 3.23 comes from the vibration at 438 cm⁻¹ (kinetic energy 67% O and 32% Cr), 1.24 from that at 357 cm⁻¹ (84% Cr and 10% O) and 0.75 from that at 154 cm⁻¹ (53% Cd, 32% Cr and 15% O). The polar vibrations' mean frequency, weighted by what each adds and taken over inverse squares, is 311 cm⁻¹.", "Optical vibrations at Γ, without the longitudinal shift, in cm⁻¹: 133 (×3), 154* (×3), 207 (×3), 299 (×2), 357* (×3), 387 (×3), 398 (×3), 431 (×2), 438* (×3), 457, 459 (×2), 481 (×3), 582* (×3), 589 (×3), 655, 688. Those marked * are infrared-active. The lowest one's kinetic energy is 97% Cd, and the highest one's 100% O. With the field that a long polar wave brings, the polar vibrations reach 675 cm⁻¹ at most, so the highest frequency is still the 688 of one that isn't polar."], "on_the_method": {"caveats": ["This tool's values are printed only as calculated, and are too unsure to count as results."]}}, "run_times": {"this_calculation": ["Our DFT code, B3LYP DFPT Γ-point phonons with their ground state (28 atoms, 18 k-points, spin-polarised): 48 min on 32 vCPUs (AMD EPYC).", "Our DFT code, B3LYP single point (28 atoms, 18 k-points, spin-polarised): 5.1 min on 16 vCPUs (Intel Xeon).", "Our DFT code, B3LYP DFPT permittivity and Born charges with their ground state (28 atoms, 18 k-points, spin-polarised): 7.0 min on 32 vCPUs (AMD EPYC).", "Our DFT code, B3LYP DFPT permittivity and Born charges with their ground state, unfinished (28 atoms, 64 k-points, spin-polarised): 10 h on 32 vCPUs (Intel Xeon).", "Together these used 351 vCPU-hours."]}}